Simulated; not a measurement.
{"material": "amorphous SiO₂/largely crystalline HfO₂ with an oxide layer of 75% La and 25% Ga", "family": "dipole layers between amorphous silica and largely crystalline hafnia", "design": {"dopant": "La", "codopant": "Ga", "share": 25}, "added_cations_1e14_per_cm2": {"Ga": 1.81, "La": 5.44}, "method": "Learned potentials made this structure. NEP89 quenched the two films, and PET-MAD relaxed them, and then, with every mass set to 25 u, melted the middle of the stack at 5000 K, held it at 3200 K for 4.5 ps, cooled it to 1400 K in 9 ps and then to 100 K, and relaxed it. r²SCAN at 500 eV (PAW, Γ point, dipole correction) then relaxed it for up to 12 steps, towards 0.12 eV/Å. Atoms tagged 0 stayed where the potentials put them, and those tagged 2 moved as one body. The undoped stacks' and crystalline oxides' values were calculated beforehand in the DFT code, with the same PAW files. A threshold shift is the vacuum step of a blank, which is the same stack with a layer of HfO₂, less this stack's.", "check_against_measurements": "This method missed its check: for six elements, differences between mean shifts were 0.32 V off, where 0.25 was allowed and predicting no change gives 0.44. That supports a large change's direction, and not its size. The other quantities are unchecked. No measured shift was compared for Ga.", "limits": "There is no silicon channel, gate metal or fixed charge, and the layer was put at the interface by hand. The potentials have no explicit long-range electrostatics. PET-MAD's energies favour large dipoles more than r²SCAN's do, so it probably exaggerates differences between layers. The slab's free faces can set its gap. The melt's height is fixed by an assumed volume for each oxide, which the added thickness mostly repeats.", "note": "This is one small glass. Its step scatters from glass to glass by 0.6 to 1.2 V, depending on the layer, so only the mean of many is a prediction. A state's shares are as the DFT code divides it among the atoms, and another division would give other shares.", "zero_of_the_shifts": "The blank only adds HfO₂ to HfO₂, which should shift nothing, yet its vacuum step lies 0.26 ± 0.05 V from that of the stack with no layer, for an unknown cause. So the zero of these shifts is unsure by about that much, and those from the blank were mostly more negative than the measured ones.", "threshold_shift_of_all_cells_V": {"mean": -0.557, "standard_error": 0.062, "cells": 128, "mean_from_the_stack_with_no_layer": -0.292}, "r2SCAN": {"vacuum_step_hafnia_less_silica_eV": 0.324, "slab_gap_eV": 3.703, "highest_filled_state_shares": {"Si": 0.02, "O": 0.95, "Hf": 0.0, "La": 0.03, "Ga": 0.0}, "lowest_empty_state_shares": {"Si": 0.29, "O": 0.68, "Hf": 0.0, "La": 0.03, "Ga": 0.01}, "threshold_shift_V": -1.852, "largest_force_left_eV_per_angstrom": 0.104, "dopants": {"Ga": {"effective_coordination_number": 3.98, "oxygen_bond_angstrom": 1.849, "share_of_its_oxygens_on_Si": 0.29, "share_of_its_oxygens_on_Hf": 0.57}, "La": {"effective_coordination_number": 4.59, "oxygen_bond_angstrom": 2.388, "share_of_its_oxygens_on_Si": 0.42, "share_of_its_oxygens_on_Hf": 0.58}}, "Si_O_Si_bridges": 41, "oxygens_on_one_Si": 14, "O_O_bonds": 0}, "structure_from_the_learned_potentials": {"cell_angstrom": [10.5, 10.5, 29.0], "elements": "Si O O O O O O O O O Si O Si O O Si Si Si O O O O Si O O O O O Si O O Si O O O Si Si O O O O O O O O Si O Si O O Si Si Si O Si Si Si Si O O Si O O Si O O O Si O O Si O O O Hf Hf Hf O O Hf Hf O O O O Hf O O O Hf O O Hf O O O Hf O O Hf Hf Hf O Hf O O O O Hf O Hf O O O Hf Hf O O O O Hf O Hf O Hf O O O O Hf O O O O O O O Hf O O O O Hf Hf O O La O O La O O O Ga La O La La O O La O Ga O", "tags": "10111111100010110000100100100100111111000100100010111111100011001100011121121111111122221112121212122121122122222111212221212212122211211121122211111111111111111111", "positions_angstrom": [[4.977, 2.423, 11.18], [1.604, 3.578, 8.435], [8.881, 1.63, 9.584], [2.624, 4.656, 10.428], [0.55, 4.615, 14.392], [8.272, 9.587, 9.63], [9.71, 1.55, 14.922], [4.947, 3.643, 10.091], [4.728, 8.865, 10.352], [5.848, 6.997, 8.797], [1.526, 3.075, 6.902], [8.261, 9.441, 5.17], [0.021, 1.012, 13.676], [1.726, 1.472, 6.836], [9.626, 7.804, 11.371], [0.543, 6.995, 10.862], [8.939, 3.014, 5.816], [4.393, 4.19, 6.844], [9.164, 0.213, 7.293], [5.529, 4.785, 5.785], [4.945, 5.382, 16.388], [5.599, 0.946, 5.999], [9.341, 0.075, 5.676], [9.936, 1.207, 12.138], [7.541, 5.536, 7.355], [2.897, 3.779, 6.238], [5.034, 0.98, 10.356], [0.413, 10.182, 5.414], [8.28, 0.438, 8.614], [10.245, 7.548, 15.325], [4.138, 5.215, 8.076], [7.196, 8.347, 5.802], [0.333, 5.655, 9.87], [6.9, 7.811, 11.153], [0.415, 0.273, 9.864], [10.171, 1.556, 10.58], [1.422, 9.646, 9.292], [3.658, 2.307, 12.098], [1.435, 9.415, 7.654], [3.192, 10.084, 5.766], [8.231, 4.339, 5.113], [1.57, 1.579, 13.736], [5.116, 2.912, 7.539], [6.744, 0.899, 8.329], [8.499, 6.914, 9.409], [7.1, 5.345, 5.795], [7.702, 2.66, 6.84], [7.386, 6.855, 8.298], [2.782, 10.329, 9.891], [7.171, 6.848, 5.115], [1.162, 4.254, 9.826], [4.092, 4.954, 9.742], [4.235, 3.897, 16.504], [6.304, 2.668, 12.034], [4.373, 10.243, 9.582], [8.34, 8.165, 10.439], [5.522, 7.468, 10.327], [1.708, 10.411, 6.398], [7.702, 8.119, 7.332], [9.097, 1.572, 5.025], [6.77, 3.67, 13.253], [3.234, 9.915, 15.12], [4.488, 10.1, 7.995], [6.295, 1.896, 7.137], [1.256, 8.181, 9.968], [0.446, 3.021, 10.631], [5.653, 8.899, 5.82], [4.717, 10.113, 6.386], [10.487, 3.394, 6.327], [4.569, 6.216, 10.706], [10.164, 9.15, 15.258], [5.47, 4.644, 13.713], [4.719, 5.951, 23.975], [3.778, 4.128, 18.106], [5.124, 5.959, 18.604], [6.158, 9.454, 22.448], [10.314, 2.457, 18.774], [3.882, 0.654, 18.182], [1.222, 5.916, 20.291], [7.84, 0.696, 19.884], [2.488, 7.664, 19.8], [1.14, 2.482, 20.363], [6.448, 2.416, 20.356], [6.397, 9.402, 20.193], [2.277, 5.953, 23.924], [0.907, 2.454, 22.443], [9.97, 9.453, 23.975], [5.043, 0.704, 22.157], [3.991, 7.73, 18.277], [5.179, 2.404, 18.737], [8.968, 9.438, 20.021], [10.292, 7.704, 22.16], [5.109, 9.469, 18.554], [5.044, 7.702, 22.162], [1.106, 7.796, 18.342], [10.293, 4.204, 22.159], [10.452, 9.508, 18.516], [2.277, 2.454, 23.916], [9.144, 0.8, 18.205], [8.824, 4.202, 23.552], [6.161, 2.453, 22.453], [7.831, 4.226, 19.808], [9.97, 5.953, 23.975], [7.843, 7.7, 19.789], [3.67, 9.457, 20.057], [5.043, 4.202, 22.161], [2.319, 0.701, 21.961], [6.41, 6.068, 20.284], [0.908, 5.954, 22.449], [2.277, 9.457, 23.922], [3.571, 4.201, 23.549], [7.528, 2.456, 23.931], [7.571, 4.199, 21.968], [7.141, 2.749, 14.51], [2.388, 4.228, 19.821], [7.456, 8.067, 16.344], [7.571, 0.709, 21.968], [3.686, 5.881, 19.975], [7.57, 7.703, 21.967], [4.718, 9.452, 23.972], [3.571, 0.702, 23.547], [6.284, 4.204, 18.546], [6.158, 5.952, 22.451], [3.65, 2.461, 20.062], [3.572, 7.702, 23.55], [7.528, 9.457, 23.922], [8.946, 2.45, 20.241], [2.321, 4.205, 21.962], [1.155, 9.51, 20.265], [8.822, 7.703, 23.551], [9.972, 2.452, 23.972], [10.292, 0.703, 22.157], [1.121, 3.975, 18.24], [3.03, 3.504, 15.537], [4.719, 2.451, 23.975], [5.839, 7.676, 14.904], [1.207, 0.844, 18.376], [2.577, 0.684, 19.89], [7.528, 5.954, 23.924], [7.769, 6.19, 15.647], [8.933, 8.094, 17.866], [2.32, 7.703, 21.966], [0.908, 9.453, 22.447], [8.824, 0.703, 23.551], [5.974, 9.64, 16.515], [6.462, 0.798, 18.41], [2.256, 1.073, 16.195], [0.207, 9.852, 13.855], [1.159, 6.456, 12.216], [7.626, 1.322, 16.033], [5.207, 2.604, 16.647], [8.535, 9.502, 15.403], [5.189, 10.192, 13.365], [4.986, 9.325, 14.938], [10.279, 5.904, 17.648], [6.489, 7.585, 18.172], [3.198, 0.037, 12.718], [9.57, 6.01, 13.632], [8.899, 5.991, 19.623], [8.98, 3.831, 18.084], [2.317, 4.09, 13.371], [7.936, 4.675, 12.814], [6.049, 5.848, 14.946], [0.457, 9.842, 16.488]]}, "structure_after_r2SCAN": {"cell_angstrom": [10.5, 10.5, 29.0], "elements": "Si O O O O O O O O O Si O Si O O Si Si Si O O O O Si O O O O O Si O O Si O O O Si Si O O O O O O O O Si O Si O O Si Si Si O Si Si Si Si O O Si O O Si O O O Si O O Si O O O Hf Hf Hf O O Hf Hf O O O O Hf O O O Hf O O Hf O O O Hf O O Hf Hf Hf O Hf O O O O Hf O Hf O O O Hf Hf O O O O Hf O Hf O Hf O O O O Hf O O O O O O O Hf O O O O Hf Hf O O La O O La O O O Ga La O La La O O La O Ga O", "tags": "10111111100010110000100100100100111111000100100010111111100011001100011121121111111122221112121212122121122122222111212221212212122211211121122211111111111111111111", "positions_angstrom": [[4.932, 2.411, 11.161], [1.604, 3.578, 8.435], [8.892, 1.667, 9.516], [2.608, 4.683, 10.405], [0.437, 4.554, 14.223], [8.279, 9.599, 9.63], [9.591, 1.62, 14.863], [4.922, 3.628, 10.065], [4.694, 8.84, 10.317], [5.848, 6.997, 8.797], [1.526, 3.075, 6.902], [8.261, 9.441, 5.17], [-0.109, 1.078, 13.614], [1.726, 1.472, 6.836], [9.607, 7.802, 11.372], [0.513, 6.992, 10.848], [8.939, 3.014, 5.816], [4.393, 4.19, 6.844], [9.164, 0.213, 7.293], [5.529, 4.785, 5.785], [4.825, 5.468, 16.252], [5.599, 0.946, 5.999], [9.341, 0.075, 5.676], [9.788, 1.268, 12.085], [7.541, 5.536, 7.355], [2.897, 3.779, 6.238], [5.009, 0.979, 10.331], [0.413, 10.182, 5.414], [8.28, 0.438, 8.614], [10.164, 7.607, 15.237], [4.138, 5.215, 8.076], [7.196, 8.347, 5.802], [0.307, 5.657, 9.845], [6.884, 7.832, 11.145], [0.399, 0.279, 9.884], [10.138, 1.584, 10.553], [1.395, 9.648, 9.292], [3.574, 2.33, 12.018], [1.435, 9.415, 7.654], [3.192, 10.084, 5.766], [8.231, 4.339, 5.113], [1.438, 1.642, 13.645], [5.116, 2.912, 7.539], [6.744, 0.899, 8.329], [8.495, 6.928, 9.409], [7.1, 5.345, 5.795], [7.702, 2.66, 6.84], [7.386, 6.855, 8.298], [2.761, 10.322, 9.87], [7.171, 6.848, 5.115], [1.149, 4.266, 9.814], [4.088, 4.95, 9.739], [4.139, 3.98, 16.391], [6.243, 2.656, 12.036], [4.356, 10.232, 9.582], [8.326, 8.177, 10.445], [5.511, 7.464, 10.326], [1.708, 10.411, 6.398], [7.702, 8.119, 7.332], [9.097, 1.572, 5.025], [6.682, 3.794, 13.15], [3.101, 10.011, 15.028], [4.488, 10.1, 7.995], [6.295, 1.896, 7.137], [1.217, 8.183, 9.954], [0.446, 3.028, 10.614], [5.653, 8.899, 5.82], [4.717, 10.113, 6.386], [10.487, 3.394, 6.327], [4.57, 6.205, 10.702], [10.03, 9.205, 15.16], [5.345, 4.75, 13.536], [4.57, 6.088, 23.851], [3.647, 4.214, 17.972], [4.981, 6.083, 18.485], [6.008, 9.591, 22.324], [10.16, 2.599, 18.66], [3.735, 0.782, 18.061], [1.072, 6.043, 20.142], [7.698, 0.83, 19.769], [2.351, 7.792, 19.683], [0.992, 2.616, 20.234], [6.308, 2.542, 20.232], [6.25, 9.53, 20.069], [2.128, 6.09, 23.8], [0.758, 2.59, 22.319], [9.82, 9.59, 23.851], [4.894, 0.841, 22.033], [3.834, 7.858, 18.156], [5.04, 2.519, 18.633], [8.823, 9.577, 19.914], [10.143, 7.84, 22.036], [4.959, 9.591, 18.441], [4.895, 7.839, 22.038], [0.965, 7.945, 18.238], [10.144, 4.341, 22.035], [10.296, 9.641, 18.409], [2.128, 2.591, 23.792], [8.992, 0.944, 18.083], [8.674, 4.339, 23.428], [6.011, 2.59, 22.329], [7.683, 4.362, 19.699], [9.82, 6.09, 23.851], [7.682, 7.844, 19.679], [3.536, 9.592, 19.938], [4.894, 4.339, 22.037], [2.17, 0.838, 21.837], [6.247, 6.212, 20.16], [0.759, 6.091, 22.325], [2.128, 9.594, 23.798], [3.422, 4.338, 23.425], [7.379, 2.593, 23.807], [7.422, 4.336, 21.844], [7.095, 3.023, 14.493], [2.25, 4.346, 19.696], [7.293, 8.156, 16.229], [7.422, 0.845, 21.844], [3.538, 5.995, 19.836], [7.421, 7.84, 21.843], [4.569, 9.589, 23.848], [3.422, 0.838, 23.423], [6.137, 4.332, 18.442], [6.008, 6.089, 22.327], [3.509, 2.586, 19.95], [3.423, 7.838, 23.426], [7.379, 9.593, 23.798], [8.806, 2.586, 20.132], [2.172, 4.342, 21.838], [1.013, 9.654, 20.143], [8.673, 7.839, 23.427], [9.822, 2.589, 23.848], [10.143, 0.839, 22.033], [0.99, 4.096, 18.109], [2.944, 3.551, 15.424], [4.569, 2.587, 23.851], [5.663, 7.747, 14.811], [1.05, 0.978, 18.256], [2.427, 0.813, 19.772], [7.379, 6.091, 23.8], [7.636, 6.301, 15.489], [8.77, 8.233, 17.755], [2.171, 7.84, 21.842], [0.759, 9.59, 22.323], [8.674, 0.84, 23.427], [5.844, 9.751, 16.372], [6.319, 0.912, 18.29], [2.1, 1.17, 16.112], [0.082, 9.918, 13.761], [1.15, 6.446, 12.185], [7.487, 1.429, 15.933], [5.125, 2.701, 16.539], [8.401, 9.549, 15.263], [5.012, 10.171, 13.198], [4.834, 9.398, 14.828], [10.156, 6.053, 17.623], [6.328, 7.706, 18.048], [3.005, 0.074, 12.652], [9.466, 5.993, 13.609], [8.739, 6.137, 19.548], [8.836, 3.988, 17.993], [2.275, 4.162, 13.263], [7.807, 4.795, 12.597], [5.92, 5.927, 14.809], [0.295, 9.932, 16.385]]}, "run_times": ["melt and quench of 2 cells with the learned potential PET-MAD, 64 runs (164 atoms): 2,234 to 7,259 s each on 4 vCPUs (AMD EPYC, Intel Xeon).", "r²SCAN relaxation, 128 runs (164 atoms): 120 to 1,363 s each on 16 vCPUs (AMD EPYC, Intel Xeon).", "HSE06 single point, 4 runs (164 atoms): 431 to 812 s each on 16 vCPUs (AMD EPYC, Intel Xeon)."]}